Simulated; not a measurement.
{"title": "Selective deposition: Ru(tmm)(CO)₃ [tricarbonyl(trimethylenemethane)ruthenium] on a layer of the inhibitor aniline on bare W(110)", "layer": {"each_molecule_binds_by": "aniline → C₆H₆N* + ½ H₂", "molecules_in_the_full_cell": 4, "molecules_per_nm2": 2.7, "note": "The layer is taken as given here, whether or not it would form and last at a process's temperature."}, "notation": "A star marks what is bound to the surface, and an inhibitor's group is written as its formula in square brackets.", "series": [{"series": "Selective deposition: Ru(tmm)(CO)₃ [tricarbonyl(trimethylenemethane)ruthenium] on a layer of aniline on each surface", "what_changes": "the surface"}, {"series": "Selective deposition: each precursor on a layer of aniline on bare W(110)", "what_changes": "the precursor"}, {"series": "Selective deposition: Ru(tmm)(CO)₃ [tricarbonyl(trimethylenemethane)ruthenium] on a layer of each inhibitor on bare W(110)", "what_changes": "the inhibitor"}], "method": {"slab": "The slab was cut from the bulk crystal, with 4 atomic layers. The lowest 2 are held at the bulk's places. Its pattern was then repeated in a wider cell. Learned potentials proposed the layer's packing. For this record DFT relaxed all but the 42 held atoms of the slab's 136 (W₈₄C₂₄H₂₄N₄), in a periodic cell of 12.94 by 12.94 Å at 118° (1.48 nm²) that is 27.5 Å high. Those atoms and that height are the full layer's.", "dft": "Plane-wave PAW DFT, with a cutoff of 540 eV (around which the plane waves fade out), a 2×2 mesh of k-points shifted from Γ by 0.5 and 0.5 of a step, Gaussian smearing of 0.2 eV and a dipole correction. Each gas is one molecule in a box, at the same cutoff. Structures were converged on r²SCAN+rVV10's own forces, to 0.05 eV/Å, or at worst 0.1, unless a doubt says otherwise, by our optimiser, in which a learned potential only chooses the next point. Each energy is then a single point with a search for lower electronic states, magnetic ones included. The values in optB88-vdW and rev-vdW-DF2 are such single points on r²SCAN+rVV10's structures, and not those methods' own minima or saddles.", "search": "The structures were proposed by the potential PET-MAD (PET-MAD-S 1.6, learned from r²SCAN without spin), with D3(BJ) added. For binding, the whole precursor was dropped on the layer from up to 32 starts, and the lowest were briefly annealed with the layer. A reaction's own start counts as bound too, unless the potential's way in to it has a hump that would hinder it. A lower start behind such a hump is noted, or listed as a reaction if it binds by over 1.8 eV. Each search's energies count from the lowest, in DFT, of a few forms of the layer alone, among them any lower one that it had itself made. These reactions were searched, unless a note says otherwise: the sort that is fastest on the clean face and up to two others, at the roomiest places that the layer leaves, and the likeliest of a few sorts of attack on the inhibitor. For each, the precursor was lowered into the layer from up to 32 starts, held with its bonds half made, and annealed. The lowest structures were climbed to saddles, or scanned along those bonds. Where the top was low, the precursor was also drawn back out by stages, to look for a higher point on its way in. DFT then converged the best path's top and its products, but didn't follow the path between them. A saddle has a negative curvature in DFT along the reacting bonds, and may have soft unstable motions besides. Where none was reached, the top is a structure that springs held, without the springs' energy, which can lie above or below the true saddle. Where the way in has a top too, the values are for the one whose free energy at 500 K is estimated to be higher, and each rate takes whichever is higher by its own method and temperature. A second learned potential also annealed some of the best structures, and its structure is used where DFT found that clearly lower. A lower pose or path, or another reaction altogether, may exist.", "warnings": "The optimiser's points go through the program's interface for dynamics, which can warn of a trajectory's energy whenever the search jumps to an unrelated structure. A real change of electronic state at a given structure shows against its single point, and is then listed as a doubt.", "states": "All of these are r²SCAN+rVV10's, unless a key names another method. An atom's number is its place in the cell, and a bonded neighbour is any atom within about 1.3 times the sum of the covalent radii, which at a saddle can be a mere contact. Energies count from the surface before the step, with any arriving gas far away. The dipole is the whole cell's, and is positive where its positive end is on top. The room above a site is the mean distance to the inhibitors' nearest heavy atom from points 1.5, 3 and 4.5 Å above it, each counted up to 6 Å. Positions are those of the precursor and the atoms that hold it, with the vacuum along +z.", "rates": "Rates are by transition-state theory, from each named method's energies on r²SCAN+rVV10's structures, with a value for each temperature. The spread is the range of the methods' logarithms. rev-vdW-DF2 and optB88-vdW are close kin, so their agreement shows little. Gases are ideal, with their translation, rigid rotation, symmetry number and spin. Estimated vibrations come from a rule of ours, which turns a gas's rigid motions into soft vibrations and is fitted to calculated ones, so their prefactors are only typical ones. On 919 calculated states, most of them outside that fit, it misses the free energy's thermal part by 12% on average (about 13-fold in a rate at 280 °C), and by far more with bulky ligands, so it's shifted to match a like calculated state where there is one. For a bulky precursor that is bonded or reacting on an insulator's layer, that shift instead comes from fits of ours to how tightly its structure is held, made on about 4,000 calculated states. With each face left out in turn, they miss those states' thermal part by 5% on average (about threefold in a rate at 250 °C). They're less sure in the most crowded states, and at a top that is no saddle. On a conductor's layer the same fits are used, and are less sure, since they were made on insulators. They're corrected there by half of their mean miss on the clean face, for that precursor or else for others. Every site is taken to cover 0.2 nm², to match the calculated one, to ignore its neighbours and to trap each molecule that strikes it while it's empty. Desorption follows from that by detailed balance. “At once” marks a constant over kT/h, about 10¹³ s⁻¹, where this theory fails and no spread is given. A reaction's rate is how fast an unreacted site is converted for good, if that were its only reaction. A product can fall back until its by-product leaves, or until a further step uses it up, which is assumed to take a second. Only the time that a site spends unreacted is counted, so a rate can exceed that step's. An H atom that splits off an arriving molecule on a metal is assumed not to return. The rate includes the wait for a molecule, so it can't exceed the collisions, and methods that all reach that limit may still differ on the barrier. Tunnelling, other conformers and a weakly bound molecule's free gliding are left out, so the spread isn't the whole error. These are single steps on an ideal face, and not rates of growth."}, "known_errors": ["This method's transition states missed our check against measurements: r²SCAN+rVV10 put 18 of 19, mostly of small molecules on silicon and metals, lower against the gas than experiments do, and was off by 0.38 eV on average (76% of their mean size, or 3.7 decades in a rate at 250 °C), and rev-vdW-DF2 by 0.30 eV (59%). A second check judged r²SCAN+rVV10's mean errors by pass marks that we fixed beforehand. Its measurements are mostly of small molecules, and its desorptions mostly of weakly bound ones, near 200 K. The 55 free-energy barriers to desorption from metals were 22% off, mostly too high, which passes, but is no better than guessing one value for all (rev-vdW-DF2 was 30% off, mostly too low, and misses). Without Au and Ag r²SCAN+rVV10's error is 32%, which would miss. The 31 on bare oxides and graphite were 18% off, which passes (rev-vdW-DF2 was 29% off, and misses). The 20 prefactors of desorption were 1.5 decades off, mostly too high, which only just passes, but is no better than guessing one value for all. The 16 free-energy barriers to a first reaction on metals were 26% off, mostly too low, which misses (rev-vdW-DF2 was 26% off, mostly too low, and misses). The 14 free-energy barriers to a layer's decomposition on metals were 51% off, mostly too high, which misses, and is no better than guessing one value for all (rev-vdW-DF2 was 50% off, and misses). The worst was four times too high, in a perfect layer that left its fragments no free site, and 3 more layers gave no value. The 10 chances that a precursor reacts at a collision were 4.2 decades off, too high in 8, which misses, and is no better than guessing one value for all (rev-vdW-DF2 was 4.0 decades off, too high in 8, and misses). About half of those references are our estimates from the dose that saturates a face, whereas the calculation is for its best site. The 12 chances that H₂ or CH₄ reacts at a collision with a metal were 1.6 decades off, too high in 12, which passes (rev-vdW-DF2 was 1.0 decades off, too high in 10, and passes). The 43 full layers' densities were 27% off, which misses. On metals the outcome was right for 42 of 43 molecules that react on heating, and 18 of 27 that leave whole, which misses. Another 5 of its slowest cases hadn't ended. No rate was checked for a precursor of Mo, Ru or Hf, on a native oxide, or for any precursor on a layer.", "The layer is one packing in a small periodic cell, on an ideal slab, and a missing molecule repeats in every cell. A real layer has a range of gaps, and boundaries and dirt, and can spread aside to make room. A co-reactant can also change it, as by hydrolysing a silane's remaining ligands. So these numbers don't say whether a real film grows. No barrier in a layer has been checked against a measurement.", "Forty cases on layers were searched again, from another seed and with twice the effort. In r²SCAN+rVV10, 76 bound states moved by 0.06 eV on average (5% of the binding), and three were lower by 0.2 to 0.9 eV. 126 reactions' tops moved by 0.15 eV (13% of their mean distance from the gas's level): 12 were lower by 0.2 to 1.3 eV, and 14 higher by 0.2 to 1.0. So the fastest rate at 250 °C moved over a hundredfold on 17 of 75 faces. Both searches share their potentials and their rules for sites, and can miss the same path.", "Outside the rates, energies are electronic ones, extrapolated to no smearing, with no zero-point, thermal or entropy terms and no spin–orbit coupling. They hold for this slab and coverage, and the slab's size wasn't varied for this case.", "These are calculated steps on ideal slabs, and no forecast of whether or where a film grows, even where the methods agree. A rule that we built on such steps called 22 of 50 published cases of selective deposition rightly (44%), where always saying “no selectivity” gets 25."], "on_the_full_layer": {"the_layer_alone": {"room_above_the_roomiest_site_Å": 2.6, "work_function_eV": 3.13, "dipole_e_Å": 1.58}, "binding": {"value": {"quantity": "adsorption energy of the whole precursor, which is negative where it binds", "eV": {"r²SCAN+rVV10": -0.72, "optB88-vdW": -0.81, "rev-vdW-DF2": -0.61}, "agreement": "The slab's 3 methods with dispersion agree on the sign, and span 0.20 eV, or 28% of r²SCAN+rVV10's value."}, "held_by": "no bond or hydrogen bond, going by distances", "shortest_distances_Å": {"its H to an inhibitor's H": 2.13}, "height_of_its_Ru_above_the_undisturbed_layer's_highest_heavy_atom_Å": 1.4, "bader_charge_of_the_bound_molecule_e": -0.03}, "reactions": [{"sort": "scission of one of its C–H bonds", "equation": "Ru(tmm)(CO)₃ → C₇H₅O₃Ru* + H*, by C–H scission", "outcome": "DFT converged a saddle. On the way in between the inhibitors, the potential found no hump that lay above both its own top of the reaction and a level 1.1 eV under the gas.", "doubts": ["Some of these results are doubtful; see the notes after them."], "values": [{"quantity": "energy of the saddle, from the layer and the gas apart", "eV": {"r²SCAN+rVV10": 0.81, "optB88-vdW": 1.13, "rev-vdW-DF2": 1.09}, "agreement": "The slab's 3 methods with dispersion agree on the sign, and span 0.32 eV, or 40% of r²SCAN+rVV10's value."}, {"quantity": "barrier, from the bound precursor to the saddle", "eV": {"r²SCAN+rVV10": 1.53, "optB88-vdW": 1.95, "rev-vdW-DF2": 1.7}, "agreement": "The slab's 3 methods with dispersion span 0.42 eV, or 27% of r²SCAN+rVV10's value."}, {"quantity": "that top less the same reaction's on the clean face, each from its own reactants apart, in its own cell and at its own best site, which needn't be the same one", "eV": {"r²SCAN+rVV10": 6.59, "optB88-vdW": 5.72, "rev-vdW-DF2": 6.09}, "agreement": "The slab's 3 methods with dispersion agree on the sign, and span 0.87 eV, or 13% of r²SCAN+rVV10's value."}, {"quantity": "reaction energy with all the products on the surface, from the layer and the gas apart", "eV": {"r²SCAN+rVV10": 0.26, "optB88-vdW": 0.49, "rev-vdW-DF2": 0.51}, "agreement": "The slab's 3 methods with dispersion agree on the sign, and span 0.25 eV, or 96% of r²SCAN+rVV10's value."}], "states": [{"state": "the reaction's top", "energy_eV": 0.81, "lengths_Å": {"C140–H145": 1.36, "H145–W81": 1.95, "C140–W76": 2.29}, "height_of_its_Ru_above_the_undisturbed_layer's_highest_heavy_atom_Å": -0.3, "bonded_neighbours_Å": {"W76": "H144 1.96, C140 2.29, 10 W at 2.66 to 3.16", "W81": "H145 1.95, N85 2.26, C140 2.28, 10 W at 2.68 to 3.24", "C140": "H144 1.18, H145 1.36, C139 1.43, W81 2.28, W76 2.29, W77 2.66", "H145": "C140 1.36, W81 1.95, W77 2.12"}, "bader_charges_e": {"W76": 0.2, "W81": 0.51, "C140": -0.64, "H145": -0.11}, "work_function_eV": 3.4, "dipole_e_Å": 1.35}, {"state": "the products on the surface", "energy_eV": 0.26, "lengths_Å": {"C140–H145": 2.55, "H145–W81": 1.87, "C140–W76": 2.14}, "height_of_its_Ru_above_the_undisturbed_layer's_highest_heavy_atom_Å": -0.3, "bonded_neighbours_Å": {"W76": "C140 2.14, 10 W at 2.66 to 3.22", "W81": "H145 1.87, N85 2.22, C140 2.34, 10 W at 2.66 to 3.33", "C140": "H144 1.12, C139 1.47, W76 2.14, W81 2.34, W77 2.59", "H145": "W82 1.84, W81 1.87"}, "bader_charges_e": {"W76": 0.38, "W81": 0.67, "C140": -0.71, "H145": -0.44}, "work_function_eV": 3.42, "dipole_e_Å": 1.34}], "notes_on_the_results": {"doubts": ["Its saddle wasn't followed down to the reactants and the products."]}}, {"sort": "scission of its Ru–CO bond", "equation": "Ru(tmm)(CO)₃ → Ru(tmm)(CO)₂* + CO*"}], "not_searched": ["No attack on the inhibitor was searched, since none of the usual sorts suits it and this precursor.", "The clean face's reaction Ru(tmm)(CO)₃ → Ru(CO)₃* + tmm* wasn't searched here."], "rates": {"celsius": [150, 250, 350], "gas_pressure_Pa": 10, "log10_collisions_with_a_site_per_second": [4.2, 4.2, 4.1], "the_whole_molecule": {"vibrations": "estimated", "entropy_of_adsorption_J_per_mol_K_at_250_C_and_1_bar": -184, "desorption": {"log10_prefactor_per_second_at_250_C": 17.6, "arrhenius_activation_energy_eV_at_250_C": {"r²SCAN+rVV10": 0.61, "rev-vdW-DF2": 0.49, "optB88-vdW": 0.7}, "log10_rate_constant_per_second": {"r²SCAN+rVV10": [10.3, 11.7, 12.6], "rev-vdW-DF2": [11.6, 12.8, "at once"], "optB88-vdW": [9.2, 10.8, 11.9], "spread": [2.4, 2.0, null]}}, "log10_share_of_sites_taken_if_it_did_not_react": {"r²SCAN+rVV10": [-6.1, -7.5, -8.5], "rev-vdW-DF2": [-7.4, -8.6, -9.4], "optB88-vdW": [-5.0, -6.7, -7.8], "spread": [2.4, 1.9, 1.6]}}, "reactions": [{"equation": "Ru(tmm)(CO)₃ → C₇H₅O₃Ru* + H*, by C–H scission", "note": "By r²SCAN+rVV10 at 150 °C its H could return within a second, so its rate holds only if that H is carried off.", "vibrations": "estimated", "over_its_transition_state_from_the_bound_molecule": {"log10_prefactor_per_second_at_250_C": 11.0, "log10_rate_constant_per_second": {"r²SCAN+rVV10": [-4.0, -1.1, 0.8], "rev-vdW-DF2": [-6.0, -2.8, -0.5], "optB88-vdW": [-9.0, -5.2, -2.6], "spread": [5.0, 4.1, 3.4]}}, "log10_rate_per_site_per_second_if_it_were_the_only_reaction": {"r²SCAN+rVV10": [-10.1, -8.7, -7.7], "rev-vdW-DF2": [-13.5, -11.4, -10.0], "optB88-vdW": [-14.0, -11.8, -10.3], "spread": [3.9, 3.1, 2.6]}}, {"equation": "Ru(tmm)(CO)₃ → Ru(tmm)(CO)₂* + CO*"}]}}, "on_the_layer_with_one_molecule_missing": {"the_layer_alone": {"room_above_the_roomiest_site_Å": 4.0, "work_function_eV": 3.25, "dipole_e_Å": 1.47}, "binding": {"value": {"quantity": "adsorption energy of the whole precursor, which is negative where it binds", "eV": {"r²SCAN+rVV10": -3.24, "optB88-vdW": -2.5, "rev-vdW-DF2": -2.69}, "agreement": "The slab's 3 methods with dispersion agree on the sign, and span 0.74 eV, or 23% of r²SCAN+rVV10's value."}, "held_by": "bonding of its C to the face's W, bonding of its Ru to the face's W and hydrogen bonding of its O to an inhibitor's H", "shortest_distances_Å": {"its Ru to the face's W": 2.76, "its C to the face's W": 2.07}, "height_of_its_Ru_above_the_undisturbed_layer's_highest_heavy_atom_Å": -0.1, "bader_charge_of_the_bound_molecule_e": -1.97}, "reactions": [{"sort": "scission of one of its C–H bonds", "equation": "Ru(tmm)(CO)₃ → C₇H₅O₃Ru* + H*, by C–H scission", "outcome": "DFT converged a saddle, which in the learned potential leads from the whole precursor to the products. On the way in between the inhibitors, the potential found no hump that lay above both its own top of the reaction and a level 1.1 eV under the gas.", "values": [{"quantity": "energy of the saddle, from the layer and the gas apart", "eV": {"r²SCAN+rVV10": -2.7, "optB88-vdW": -1.98, "rev-vdW-DF2": -2.21}, "agreement": "The slab's 3 methods with dispersion agree on the sign, and span 0.72 eV, or 27% of r²SCAN+rVV10's value."}, {"quantity": "barrier, from the bound precursor to the saddle", "eV": {"r²SCAN+rVV10": 0.53, "optB88-vdW": 0.52, "rev-vdW-DF2": 0.48}, "agreement": "The slab's 3 methods with dispersion span 0.05 eV, or 9% of r²SCAN+rVV10's value."}, {"quantity": "that top less the same reaction's on the clean face, each from its own reactants apart, in its own cell and at its own best site, which needn't be the same one", "eV": {"r²SCAN+rVV10": 3.08, "optB88-vdW": 2.6, "rev-vdW-DF2": 2.79}, "agreement": "The slab's 3 methods with dispersion agree on the sign, and span 0.48 eV, or 16% of r²SCAN+rVV10's value."}, {"quantity": "reaction energy with all the products on the surface, from the layer and the gas apart", "eV": {"r²SCAN+rVV10": -3.56, "optB88-vdW": -2.79, "rev-vdW-DF2": -3.02}, "agreement": "The slab's 3 methods with dispersion agree on the sign, and span 0.77 eV, or 22% of r²SCAN+rVV10's value."}], "states": [{"state": "the reaction's top", "energy_eV": -2.7, "lengths_Å": {"C127–H132": 1.72, "H132–W76": 1.77, "C127–W77": 2.13}, "height_of_its_Ru_above_the_undisturbed_layer's_highest_heavy_atom_Å": -0.1, "bonded_neighbours_Å": {"W76": "H132 1.77, C127 2.37, 10 W at 2.71 to 3.21", "W77": "C127 2.13, 10 W at 2.69 to 3.22, Ru124 2.91", "C127": "H131 1.11, C126 1.48, W77 2.13, W76 2.37, W73 2.40", "H132": "W76 1.77"}, "bader_charges_e": {"W76": 0.35, "W77": 0.35, "C127": -0.62, "H132": -0.23}, "work_function_eV": 3.77, "dipole_e_Å": 1.04}, {"state": "the products on the surface", "energy_eV": -3.56, "lengths_Å": {"C127–H132": 3.11, "H132–W76": 1.85, "C127–W77": 2.15}, "height_of_its_Ru_above_the_undisturbed_layer's_highest_heavy_atom_Å": -0.1, "bonded_neighbours_Å": {"W76": "H132 1.85, H131 2.01, C127 2.40, 10 W at 2.69 to 3.20", "W77": "C127 2.15, 10 W at 2.69 to 3.18, Ru124 2.91", "C127": "H131 1.15, C126 1.48, W77 2.15, W73 2.24, W76 2.40", "H132": "W76 1.85, W75 1.88"}, "bader_charges_e": {"W76": 0.39, "W77": 0.35, "C127": -0.73, "H132": -0.44}, "work_function_eV": 3.82, "dipole_e_Å": 1.0}], "positions_Å": {"the reaction's top": "W73 7.55 3.24 12.76; W76 10.25 1.70 12.70; W77 10.02 4.40 12.69; W78 9.80 7.14 12.74; W82 12.51 5.52 12.70; Ru124 10.91 5.93 14.99; C125 9.32 4.99 16.20; C126 9.98 3.98 15.43; C127 9.38 3.20 14.32; C128 11.35 3.96 15.83; H129 9.61 5.06 17.24; H130 8.31 5.28 16.02; H131 8.41 2.80 14.69; H132 10.11 1.65 14.47; H133 11.58 4.07 16.88; H134 12.03 3.39 15.23; C135 9.68 7.76 14.71; O136 9.28 8.32 15.69; C137 11.34 6.85 16.62; O138 11.60 7.38 17.60; C139 12.93 5.91 14.75; O140 13.67 5.90 15.72"}}, {"sort": "the reaction of a pose as DFT relaxed it", "equation": "Ru(tmm)(CO)₃ → its products* (Ru–C parted)", "outcome": "A pose that the learned potential had reached from the gas, with springs keeping the precursor whole, reacted as DFT relaxed it. No barrier before that pose was searched for.", "values": [{"quantity": "reaction energy with all the products on the surface, from the layer and the gas apart", "eV": {"r²SCAN+rVV10": -2.92, "optB88-vdW": -2.37, "rev-vdW-DF2": -2.46}, "agreement": "The slab's 3 methods with dispersion agree on the sign, and span 0.55 eV, or 19% of r²SCAN+rVV10's value."}], "states": [{"state": "the products on the surface", "energy_eV": -2.92, "height_of_its_Ru_above_the_undisturbed_layer's_highest_heavy_atom_Å": 0.0, "bonded_neighbours_Å": {"Ru124": "C139 1.97, C135 2.09, C126 2.12, C127 2.24, C125 2.26, C128 2.36, C137 2.49, W78 2.70, W77 2.93, W82 3.06"}, "bader_charges_e": {"Ru124": 0.54}, "work_function_eV": 3.66, "dipole_e_Å": 1.13}]}], "not_searched": ["No further reaction was searched, since in the learned potential the precursor reacts freely with the face itself."], "rates": {"celsius": [150, 250, 350], "gas_pressure_Pa": 10, "log10_collisions_with_a_site_per_second": [4.2, 4.2, 4.1], "the_whole_molecule": {"vibrations": "estimated", "entropy_of_adsorption_J_per_mol_K_at_250_C_and_1_bar": -252, "desorption": {"log10_prefactor_per_second_at_250_C": 21.1, "arrhenius_activation_energy_eV_at_250_C": {"r²SCAN+rVV10": 3.24, "rev-vdW-DF2": 2.69, "optB88-vdW": 2.5}, "log10_rate_constant_per_second": {"r²SCAN+rVV10": [-17.5, -10.1, -5.1], "rev-vdW-DF2": [-10.9, -4.8, -0.6], "optB88-vdW": [-8.7, -3.0, 0.9], "spread": [8.8, 7.1, 6.0]}}, "log10_share_of_sites_taken_if_it_did_not_react": {"r²SCAN+rVV10": [0.0, 0.0, 0.0], "rev-vdW-DF2": [0.0, 0.0, 0.0], "optB88-vdW": [0.0, 0.0, 0.0], "spread": [0.0, 0.0, 0.0]}}, "reactions": [{"equation": "Ru(tmm)(CO)₃ → C₇H₅O₃Ru* + H*, by C–H scission", "note": "By r²SCAN+rVV10 at 350 °C its H could return within a second, so its rate holds only if that H is carried off.", "vibrations": "estimated", "over_its_transition_state_from_the_bound_molecule": {"log10_prefactor_per_second_at_250_C": 12.7, "arrhenius_activation_energy_eV_at_250_C": {"r²SCAN+rVV10": 0.42, "rev-vdW-DF2": 0.36, "optB88-vdW": 0.4}, "log10_rate_constant_per_second": {"r²SCAN+rVV10": [7.7, 8.7, 9.3], "rev-vdW-DF2": [8.4, 9.2, 9.8], "optB88-vdW": [7.9, 8.8, 9.5], "spread": [0.7, 0.5, 0.5]}}, "log10_reverse_rate_constant_per_second": {"r²SCAN+rVV10": [2.8, 4.7, 6.0], "rev-vdW-DF2": [3.4, 5.1, 6.4], "optB88-vdW": [3.4, 5.2, 6.4], "spread": [0.6, 0.5, 0.4]}, "log10_chance_that_a_colliding_molecule_reacts_before_it_leaves": {"r²SCAN+rVV10": [0.0, 0.0, 0.0], "rev-vdW-DF2": [0.0, 0.0, 0.0], "optB88-vdW": [0.0, 0.0, 0.0], "spread": [0.0, 0.0, 0.0]}, "log10_rate_per_site_per_second_if_it_were_the_only_reaction": {"r²SCAN+rVV10": [4.2, 4.2, 4.1], "rev-vdW-DF2": [4.2, 4.2, 4.1], "optB88-vdW": [4.2, 4.2, 4.1], "spread": [0.0, 0.0, 0.0]}}, {"equation": "Ru(tmm)(CO)₃ → its products* (Ru–C parted)", "note": "No barrier was found on the path to its product. By r²SCAN+rVV10 at 150 °C its product mostly falls back, so its rate rests on the assumed further step, and would be higher if that is quicker.", "vibrations": "estimated", "log10_rate_per_site_per_second_if_it_were_the_only_reaction": {"r²SCAN+rVV10": [-3.8, -3.1, -2.6], "rev-vdW-DF2": [-2.7, -2.2, -1.8], "optB88-vdW": [-1.6, -1.3, -1.1], "spread": [2.2, 1.8, 1.5]}}]}}, "run_times": ["annealing of the layer with the learned potential PET-MAD and D3(BJ), 2 runs (123 to 136 atoms): 211 to 296 s each on 16 vCPUs (AMD EPYC, Intel Xeon).", "search for the precursor's poses on the layer with the learned potential PET-MAD and D3(BJ), 2 runs (140 to 153 atoms): 582 to 1,341 s each on 16 vCPUs (AMD EPYC, Intel Xeon).", "search for the precursor's reaction in the layer with the learned potential PET-MAD and D3(BJ), 3 runs (140 to 153 atoms): 2,517 to 4,151 s each on 16 vCPUs (AMD EPYC, Intel Xeon).", "r²SCAN+rVV10 relaxation of a molecule in the DFT code, with the learned potential PET-MAD choosing the steps (17 atoms): 42 s on 8 vCPUs (AMD EPYC).", "r²SCAN+rVV10 single point of a molecule in the DFT code, with a search for lower electronic states (17 atoms): 45 s on 8 vCPUs (AMD EPYC).", "r²SCAN+rVV10 relaxation, with the learned potential PET-MAD choosing the steps, 13 runs (123 to 153 atoms): 91 to 1,136 s each on 16 vCPUs (AMD EPYC, Intel Xeon).", "anneals by molecular dynamics, and relaxations with a learned potential, and not DFT, 7 runs (140 to 153 atoms): 90 to 215 s each on one shared H100.", "r²SCAN+rVV10 single point, with a search for lower electronic states, 11 runs (123 to 153 atoms): 1,173 to 3,844 s each on 16 vCPUs (AMD EPYC, Intel Xeon).", "r²SCAN+rVV10 search for a saddle in the DFT code, with the learned potential PET-MAD choosing the steps, 5 runs (140 to 153 atoms): 372 to 2,217 s each on 16 vCPUs (AMD EPYC, Intel Xeon).", "rev-vdW-DF2 single point, with a search for lower electronic states, 11 runs (123 to 153 atoms): 462 to 2,206 s each on 16 vCPUs (AMD EPYC, Intel Xeon).", "optB88-vdW single point, with a search for lower electronic states, 11 runs (123 to 153 atoms): 519 to 1,792 s each on 16 vCPUs (AMD EPYC, Intel Xeon).", "rev-vdW-DF2 single point of a molecule in the DFT code, with a search for lower electronic states (17 atoms): 36 s on 8 vCPUs (AMD EPYC).", "optB88-vdW single point of a molecule in the DFT code, with a search for lower electronic states (17 atoms): 38 s on 8 vCPUs (AMD EPYC)."]}